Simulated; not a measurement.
{"formula": "YScO3", "space_group": "Imma", "property": "Seebeck coefficient against doping and temperature", "of": {"carriers": "holes"}, "method": {"name": "Boltzmann equation at a constant relaxation time, on HSE06's bands with spin–orbit coupling, as our own script fitted them to its levels and r²SCAN's", "program": "The DFT code and BoltzTraP2 26.3.1", "known_error": "In our only tests with gaps over 1 eV in r²SCAN, on three oxides and TiCoSb, whose gaps reach 2.2 eV, it fell short of all 14 measured coefficients, typically by a third."}, "notes": ["BoltzTraP2 interpolated the bands from 116 k-points that symmetry leaves distinct, and misses further points near the edges by about 1 meV.", "Each mass is that of one parabolic band with as many holes and the same conductivity or Seebeck coefficient.", "The values without an axis are for grains of all orientations side by side.", "While one sign of carrier conducts, the coefficient depends on how the relaxation time changes with energy, and not on its length. The second set of values has scattering in proportion to the density of states, which in doped crystals missed measurements by more, nearly always falling short, and sometimes had the wrong sign.", "Doping only moves the Fermi level in the static crystal's bands, which is crude at 10²¹ per cm³. Phonon drag and polarons are left out, and whether the crystal can be so doped or so heated isn't calculated.", "The remaining notes are on the crystal's structure and ground state.", "The gap in r²SCAN is typically 20 to 30% too narrow, by our tests."], "caution": "Some of these results are doubtful; see the notes after them.", "structure": {"cell": {"a": 5.605, "b": 8.101, "c": 5.509}, "sites": [["Y", "4e", 0, 0.25, 0.4657], ["Sc", "4a", 0, 0, 0], ["O", "4e", 0, 0.25, 0.8648], ["O", "8g", 0.25, 0.0775, 0.25]], "relaxed_in": "r²SCAN", "starting_structure": "a calculated one from the Alexandria database"}, "values": {"net_doping_per_cm3": [1e+18, 1e+19, 1e+20, 1e+21], "seebeck_coefficient_microvolt_per_K": {"300 K": [527, 331, 152, 48], "600 K": [630, 432, 242, 99], "900 K": [700, 503, 309, 146]}, "seebeck_coefficient_with_scattering_by_density_of_states_microvolt_per_K": {"300 K": [466, 272, 99, 0], "600 K": [558, 361, 170, 21], "900 K": [617, 419, 224, 56]}, "seebeck_coefficient_by_axis_microvolt_per_K": {"a": {"300 K": [527, 331, 152, 48], "600 K": [630, 432, 242, 102], "900 K": [702, 504, 310, 148]}, "b": {"300 K": [530, 334, 156, 49], "600 K": [633, 435, 244, 94], "900 K": [702, 504, 311, 147]}, "c": {"300 K": [526, 330, 150, 46], "600 K": [626, 429, 238, 95], "900 K": [695, 498, 304, 140]}}, "conductivity_over_relaxation_time_1e18_per_ohm_m_s": {"300 K": [0.023, 0.23, 2.2, 14], "600 K": [0.019, 0.19, 1.8, 13], "900 K": [0.015, 0.15, 1.4, 11]}, "conductivity_over_relaxation_time_by_axis_1e18_per_ohm_m_s": {"a": {"300 K": [0.044, 0.43, 4.0, 27], "600 K": [0.035, 0.35, 3.4, 24], "900 K": [0.028, 0.28, 2.7, 21]}, "b": {"300 K": [0.01, 0.1, 0.97, 6.9], "600 K": [0.0086, 0.085, 0.82, 6.1], "900 K": [0.0068, 0.068, 0.66, 5.2]}, "c": {"300 K": [0.016, 0.16, 1.5, 9.5], "600 K": [0.013, 0.13, 1.2, 8.5], "900 K": [0.0099, 0.099, 0.95, 7.3]}}, "fermi_level_below_the_valence_band_top_eV": {"300 K": [-0.09, -0.03, 0.04, 0.21], "600 K": [-0.25, -0.13, 0.0, 0.18], "900 K": [-0.44, -0.26, -0.08, 0.14]}, "conductivity_mass_in_electron_masses": {"300 K": [1.2, 1.2, 1.3, 2.0], "600 K": [1.5, 1.5, 1.6, 2.2], "900 K": [1.9, 1.9, 2.0, 2.5]}, "seebeck_mass_in_electron_masses": {"300 K": [1.3, 1.3, 1.3, 1.6], "600 K": [1.4, 1.4, 1.5, 1.8], "900 K": [1.7, 1.7, 1.7, 2.0]}, "highest_power_factor_over_relaxation_time_1e10_W_per_m_K2_s": {"300 K": 5.0, "600 K": 13, "900 K": 24}, "doping_at_that_power_factor_per_cm3": {"300 K": 1e+20, "600 K": 4e+20, "900 K": 1e+21}, "seebeck_coefficient_at_that_power_factor_microvolt_per_K": {"300 K": 137, "600 K": 139, "900 K": 146}, "gap_of_these_bands_eV": 5.22}, "ground_state": {"method": "r²SCAN", "program": "dft", "energy_above_hull_meV_per_atom": 83, "magnetic_order": "none"}, "notes_on_the_results": {"notes": ["The bands are r²SCAN's, corrected by a fit to HSE06's own levels at 47 k-points. Near the edges the fit misses a point that is left out of it by about 8 meV, on average.", "The bands have a gap of 5.22 eV, against a gap of 4.20 eV in r²SCAN with spin–orbit coupling.", "Within 0.3 eV of their top, the valence bands have maxima at Γ (one valley).", "The highest power factor is sought among the dopings of 10¹⁷ to 10²¹ per cm³ that give the coefficient the carriers' own sign, and leave the Fermi level within 0.5 eV of the gap. At 900 K it is still rising at one of those limits.", "The remaining notes are on the crystal's structure and ground state.", "Another structure of this formula, one from the Materials Project in space group Pnma, lies 67 meV per atom below the crystal."]}, "run_times": {"this_property": ["r²SCAN+SOC single point with band energies, 3 runs (10 atoms, 72 k-points): from 8 s (bands at 25 k-points) to 11 s (bands at 58 k-points) on 16 vCPUs (AMD EPYC), summing to 28 s.", "r²SCAN+SOC single point with band energies, 3 runs (10 atoms, 72 k-points): from 12 s (bands at 4 k-points) to 16 s (bands at 13 k-points) on 4 vCPUs (AMD EPYC), summing to 41 s.", "Gaussian-process model of a hybrid's correction to the bands, 3 runs: 1 to 2 s each on 4 vCPUs (AMD EPYC), summing to 5 s.", "HSE06+SOC single point with band energies, 2 runs (10 atoms, 48 k-points, light settings): 45 s (bands at 15 k-points) and 51 s (bands at 19 k-points) on 16 vCPUs (AMD EPYC).", "BoltzTraP2, band interpolation and Boltzmann transport (10 atoms, 9 bands, 116 irreducible k-points): 9 s on 4 vCPUs (AMD EPYC).", "BoltzTraP2, band interpolation and search for valleys (10 atoms, 9 bands, 116 irreducible k-points): 3 s on 4 vCPUs (AMD EPYC).", "Together these used 37 vCPU-minutes."]}}